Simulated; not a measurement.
{"formula": "Bi2ZnMnO6", "space_group": "P4mm", "property": "orbital make-up of the electronic states", "method": {"name": "r²SCAN+U (U = 1.7 eV on Mn), with Löwdin's projections of the states", "program": "our DFT code", "known_error": "In our tests on eleven compounds of Cr to Ni, VASP's U, which acts on other orbitals than our DFT code's, gave the d states 1 to 9 points more of the valence edge, in one made the lowest empty state another band's, and moved the d states' centre up by up to 0.4 eV and the anion's p down by up to 0.6 in the five where those were compared, while another choice of orbitals often changes a share by 10 to 60% of itself."}, "notes": ["Our DFT code projects the states on free atoms' orbitals, made orthogonal by Löwdin's method, and our own script averages over energy, so counts and shares are approximate.", "A shell's centre is the mean energy of the middle 80% of its filled states, over all its element's atoms, and its marks are the means around their 10% and 90% points. Its count includes its share of the bonds, so a formally empty shell has one too.", "What a shell has below the lowest energy that is counted, as in the 2s bands of N, O and F, is left out, so its count can be short.", "In our tests against measurement (in arXiv:1505.05245 and arXiv:2007.11150), r²SCAN put the d states of Zn and Cd 1.6 to 3.2 eV too high.", "Energies are from the valence-band top, and states are counted down to −12 eV, or −17 for Bi 6s and Zn 3d. A shell may have gaps between its marks, so its centre is a mean and needn't be a level. Weight in a distant band can pull a mark far out, and the centre too.", "The U lowers the filled states of the shell that it acts on and raises the empty ones, so these figures depend on its size.", "The shares of the highest filled and the lowest empty state are means over any states that are degenerate with them. Those within 0.3 eV can differ, since a flatter band nearby can outweigh that state.", "The rest of the states lies in shells that aren't named, such as most elements' outer s, or in no orbital, as between the atoms. Most metals' empty p shells aren't projected on, so their neighbours' counts and shares take in part of that weight.", "These states are calculated without spin–orbit coupling, which would split Bi 6p.", "The remaining notes are on the crystal's structure and ground state.", "In our tests on oxides, the gap in r²SCAN with a U missed measured ones by 0.5 eV on average, and was about as often too wide as too narrow.", "r²SCAN+U can choose the wrong magnetic order, or give one to a crystal that really has none."], "values": {"filled_shells": {"Bi 6s": {"electrons_per_atom": 1.8, "centre_eV": -8.85, "lower_mark_eV": -10.2, "upper_mark_eV": -2.1}, "Bi 6p": {"electrons_per_atom": 1.3, "centre_eV": -3.79, "lower_mark_eV": -6.0, "upper_mark_eV": -1.5}, "Zn 3d": {"electrons_per_atom": 9.9, "centre_eV": -4.55, "lower_mark_eV": -5.7, "upper_mark_eV": -2.4}, "Mn 3d": {"electrons_per_atom": 4.8, "centre_eV": -4.06, "lower_mark_eV": -6.2, "upper_mark_eV": -1.1}, "O 2p": {"electrons_per_atom": 5.0, "centre_eV": -3.02, "lower_mark_eV": -6.0, "upper_mark_eV": -0.6}}, "shares_within_0.3_eV_of_the_valence_band_top_percent": {"O 2p": 78, "Mn 3d": 7, "Bi 6s": 7, "Zn 3d": 5, "Bi 6p": 2, "the rest": 2}, "shares_within_0.3_eV_of_the_conduction_band_bottom_percent": {"Mn 3d": 49, "O 2p": 42, "Bi 6p": 1, "Zn 3d": 1, "the rest": 7}, "shares_of_the_highest_filled_state_percent": {"O 2p": 83, "Bi 6s": 12, "Zn 3d": 2, "Bi 6p": 1, "the rest": 2}, "shares_of_the_lowest_empty_state_percent": {"Mn 3d": 51, "O 2p": 39, "Bi 6p": 2, "the rest": 8}}, "structure": {"cell": {"a": 5.282, "c": 4.593}, "sites": [["Bi", "2c", 0.5, 0, 0], ["Zn", "1a", 0, 0, 0.4549], ["Mn", "1b", 0.5, 0.5, 0.4043], ["O", "1a", 0, 0, 0.8652], ["O", "1b", 0.5, 0.5, 0.7887], ["O", "4d", 0.259, 0.259, 0.2981]], "relaxed_in": "r²SCAN+U (U = 1.7 eV on Mn)", "starting_structure": "a calculated one from the Alexandria database"}, "ground_state": {"method": "r²SCAN+U", "program": "our DFT code", "energy_above_hull_meV_per_atom": 98, "magnetic_order": "antiferromagnetic"}, "run_times": {"this_property": ["Our DFT code, r²SCAN+U single point with density of states (20 atoms, 96 k-points, 768-point k-mesh for the density of states, spin-polarised): 54 s on 16 vCPUs (AMD EPYC)."]}}